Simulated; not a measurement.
{"formula": "La2SeS", "space_group": "Pmmn", "property": "plasma frequency and Fermi velocity", "method": {"name": "r²SCAN+rVV10", "program": "The DFT code and BoltzTraP2 26.3.1", "known_error": "In our tests on 28 metals, its plasma frequencies missed the measured ones by 13% in the median and were mostly too high, most of all in the magnets Fe and FeSn, at 1.7 and 2.6 times the measured."}, "notes": ["BoltzTraP2 interpolated the bands from 1104 irreducible k-points. The sums over the Fermi surface are at 300 K, without spin–orbit coupling. The plasma frequency is Drude's, unscreened. All electrons are taken to have one mean free path λ, which isn't calculated. Correlations that make electrons heavier are left out."], "structure": {"origin_choice": 2, "cell": {"a": 4.211, "b": 5.979, "c": 8.473}, "sites": [["La", "2a", 0.25, 0.25, 0.1149], ["La", "2a", 0.25, 0.25, 0.6366], ["Se", "2b", 0.25, 0.75, 0.6244], ["S", "2b", 0.25, 0.75, 0.1242]], "relaxed_in": "r²SCAN+rVV10", "starting_structure": "a calculated one from the Alexandria database"}, "values": {"plasma_frequency_eV": 4.86, "rms_fermi_velocity_1e5_m_per_s": 6.34, "resistivity_times_mean_free_path_1e-16_ohm_m2": 14.1, "lowest_plasma_frequency_eV": 4.28, "highest_plasma_frequency_eV": 5.36, "resistivity_times_mean_free_path_along_best_axis_1e-16_ohm_m2": 12.1, "resistivity_times_mean_free_path_along_worst_axis_1e-16_ohm_m2": 17.6}, "ground_state": {"method": "r²SCAN+rVV10", "program": "dft", "energy_above_hull_meV_per_atom": 9, "magnetic_order": "none"}, "notes_on_the_results": {"notes": ["The plasma frequency is 5.36 eV along b, 4.88 along a and 4.28 along c, with a root mean square of 4.86. On their own k-mesh, these sums have 0.60 states per eV and atom at the Fermi level.", "The resistivity times λ is 12.1 × 10⁻¹⁶ Ω m² along b, 13.7 along a and 17.6 along c, with a harmonic mean of 14.1.", "The remaining notes are on the crystal's structure and ground state.", "The crystal lies 9 meV per atom above another structure of this formula, one from Alexandria in space group R-3m."]}, "run_times": {"this_property": ["r²SCAN+rVV10 single point with band energies, 7 runs (8 atoms, 210 k-points): from 10 s (bands at 69 k-points) to 24 s (bands at 1,104 k-points) on 16 vCPUs (AMD EPYC), summing to 1.8 min.", "BoltzTraP2, band interpolation and Boltzmann transport, 4 runs (8 atoms, 6 bands): from 4 s (184 irreducible k-points) to 9 s (1,104 irreducible k-points) on 4 vCPUs (AMD EPYC), summing to 23 s.", "Together these used 31 vCPU-minutes."]}}